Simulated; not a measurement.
{"formula": "AgCuAl2O4", "space_group": "P-6m2", "property": "Seebeck coefficient against doping and temperature", "of": {"carriers": "electrons"}, "method": {"name": "Boltzmann equation at a constant relaxation time, on HSE06's bands with spin–orbit coupling, as our own script fitted them to its levels and r²SCAN's", "program": "The DFT code and BoltzTraP2 26.3.1", "known_error": "In our only tests with gaps over 1 eV in r²SCAN, on three oxides and TiCoSb, whose gaps reach 2.2 eV, it fell short of all 14 measured coefficients, typically by a third. Our checks add no k-points between the lines that a note describes, so a value can occasionally be off by several times what they show, above all where many bands cross near an edge, as in a supercell."}, "notes": ["Each mass is that of one parabolic band with as many electrons and the same conductivity or Seebeck coefficient.", "The values without an axis are for grains of all orientations side by side.", "While one sign of carrier conducts, the coefficient depends on how the relaxation time changes with energy, and not on its length. The second set of values has scattering in proportion to the density of states, which in doped crystals missed measurements by more, nearly always falling short, and sometimes had the wrong sign.", "The highest power factor is sought among the dopings of 10¹⁷ to 10²¹ per cm³ that give the coefficient the carriers' own sign, and leave the Fermi level within 0.5 eV of the gap.", "Doping only moves the Fermi level in the static crystal's bands, which is crude at 10²¹ per cm³. Phonon drag and polarons are left out, and whether the crystal can be so doped or so heated isn't calculated.", "The remaining notes are on the crystal's structure and ground state.", "r²SCAN binds monovalent Cu in oxides too weakly against divalent Cu and the metal, by about 0.1 eV for each Cu atom in our test against measurement. So it makes Cu₂O unstable against CuO and Cu, though the real one is stable.", "r²SCAN puts Cu's and Ag's filled d levels too high, so such a compound's gap is typically 0.8 to 1.5 eV too narrow, and can close."], "values": {"net_doping_per_cm3": [1e+18, 1e+19, 1e+20, 1e+21], "seebeck_coefficient_microvolt_per_K": {"300 K": [-489, -294, -121, -21], "600 K": [-580, -382, -194, -45], "900 K": [-632, -434, -241, -76]}, "seebeck_coefficient_with_scattering_by_density_of_states_microvolt_per_K": {"300 K": [-437, -243, -78, 16], "600 K": [-522, -324, -137, 11], "900 K": [-572, -374, -180, -10]}, "seebeck_coefficient_by_axis_microvolt_per_K": {"a": {"300 K": [-488, -293, -120, -35], "600 K": [-583, -386, -199, -67], "900 K": [-646, -448, -257, -109]}, "c": {"300 K": [-490, -294, -122, -11], "600 K": [-578, -380, -190, -28], "900 K": [-623, -425, -230, -47]}}, "conductivity_over_relaxation_time_1e18_per_ohm_m_s": {"300 K": [0.032, 0.31, 2.9, 17], "600 K": [0.027, 0.27, 2.5, 15], "900 K": [0.022, 0.22, 2.0, 13]}, "conductivity_over_relaxation_time_by_axis_1e18_per_ohm_m_s": {"a": {"300 K": [0.018, 0.18, 1.7, 11], "600 K": [0.016, 0.16, 1.5, 9.9], "900 K": [0.013, 0.13, 1.3, 8.9]}, "c": {"300 K": [0.058, 0.58, 5.4, 29], "600 K": [0.05, 0.49, 4.6, 25], "900 K": [0.039, 0.39, 3.6, 20]}}, "fermi_level_above_the_conduction_band_bottom_eV": {"300 K": [-0.08, -0.02, 0.07, 0.28], "600 K": [-0.22, -0.1, 0.03, 0.26], "900 K": [-0.4, -0.22, -0.02, 0.23]}, "conductivity_mass_in_electron_masses": {"300 K": [0.89, 0.9, 0.96, 1.7], "600 K": [1.0, 1.0, 1.1, 1.9], "900 K": [1.3, 1.3, 1.4, 2.2]}, "seebeck_mass_in_electron_masses": {"300 K": [0.97, 0.97, 0.98, 0.71], "600 K": [0.98, 0.98, 0.98, 0.76], "900 K": [0.98, 0.98, 0.97, 0.88]}, "highest_power_factor_over_relaxation_time_1e10_W_per_m_K2_s": {"300 K": 4.4, "600 K": 9.8, "900 K": 13}, "doping_at_that_power_factor_per_cm3": {"300 K": 7e+19, "600 K": 2e+20, "900 K": 2e+20}, "seebeck_coefficient_at_that_power_factor_microvolt_per_K": {"300 K": -141, "600 K": -162, "900 K": -175}, "gap_of_these_bands_eV": 2.34}, "structure": {"cell": {"a": 2.864, "c": 11.775}, "sites": [["Ag", "1a", 0, 0, 0], ["Cu", "1d", "1/3", "2/3", 0.5], ["Al", "2i", "2/3", "1/3", 0.2606], ["O", "2g", 0, 0, 0.1794], ["O", "2h", "1/3", "2/3", 0.3421]], "relaxed_in": "r²SCAN", "starting_structure": "a calculated one from the Open Quantum Materials Database"}, "ground_state": {"method": "r²SCAN", "program": "dft", "energy_above_hull_meV_per_atom": 27, "magnetic_order": "none"}, "notes_on_the_results": {"notes": ["The bands are r²SCAN's, corrected by a fit to HSE06's own levels at 48 k-points. Near the edges the fit misses a point that is left out of it by about 4 meV, on average.", "The bands have a gap of 2.34 eV.", "Within 0.3 eV of their bottom, the conduction bands have minima at Γ (one valley).", "The sums count the calculated bands' states within 1.2 eV of the band edges, with BoltzTraP2's limit on the Fermi function's argument (fd._FD_XMAX) set to 60. For the second set, our script finds the mean squared velocity at each energy in bins of 0.005 meV, on up to eight randomly shifted k-meshes.", "BoltzTraP2 interpolated the bands from 336 k-points that symmetry leaves distinct, and misses further points near the edges by about 1 meV. The crystal's lattice planes lie up to 11.8 Å apart, so each k-point near a band edge was put on a line of 16 across the zone, at right angles to those planes. As a check, the sums were repeated with lines of half as many, and with a Fourier series that is smoother from one line to the next, each time with other random shifts. That changes the given tables of Seebeck coefficients and conductivities by 1% or less, with a coefficient's size taken as at least 86 μV/K and at most 500."]}, "run_times": {"this_property": ["r²SCAN+SOC single point with band energies, 3 runs (8 atoms, 128 k-points): from 11 s (bands at 63 k-points) to 20 s (bands at 193 k-points) on 16 vCPUs, summing to 45 s.", "r²SCAN+SOC single point with band energies, 2 runs (8 atoms, 128 k-points): 13 s (bands at 7 k-points) and 42 s (bands at 16 k-points) on 4 vCPUs.", "Gaussian-process model of a hybrid's correction to the bands, 3 runs: 1 s each on 4 vCPUs, summing to 3 s.", "HSE06+SOC single point with band energies, 2 runs (8 atoms, 98 k-points, light settings): 61 s (bands at 14 k-points) and 74 s (bands at 18 k-points) on 16 vCPUs (AMD EPYC).", "BoltzTraP2, band interpolation and Boltzmann transport, 3 runs (8 atoms, 6 bands): from 6 s (188 irreducible k-points) to 11 s (336 irreducible k-points) on 4 vCPUs (AMD EPYC), summing to 27 s.", "BoltzTraP2, band interpolation and search for valleys (8 atoms, 6 bands, 149 irreducible k-points): 2 s on 4 vCPUs (AMD EPYC).", "Together these used 54 vCPU-minutes."]}}